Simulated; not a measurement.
{"title": "First ligand exchange, on hydroxylated monoclinic ZrO₂(-111), with 2.3 terminal OH, 2.3 bridging OH and 2.3 H₂O per nm²: Ti(OiPr)₄ binds at O–H and loses OiPr as iPrOH", "sort": "first ligand exchange", "process": "Steps of this sort occur in a precursor's half-cycle of atomic layer deposition. These molecules and this surface are one of many combinations that were calculated for comparison, and need not be a working process.", "equation": "O–H* + Ti(OiPr)₄ → O–Ti(OiPr)₃* + iPrOH", "notation": "A star marks what is bound to the surface. OiPr is isopropoxo.", "surface": "hydroxylated monoclinic ZrO₂(-111), with 2.3 terminal OH, 2.3 bridging OH and 2.3 H₂O per nm²", "molecules": ["Ti(OiPr)₄, tetraisopropoxotitanium (TTIP)", "iPrOH, isopropanol"], "series": [{"series": "on several surfaces: Ti(OiPr)₄ binds at X–H and loses OiPr as iPrOH", "what_changes": "the surface", "here": "hydroxylated monoclinic ZrO₂(-111), with 2.3 terminal OH, 2.3 bridging OH and 2.3 H₂O per nm²"}, {"series": "on hydroxylated monoclinic ZrO₂(-111), with 2.3 terminal OH, 2.3 bridging OH and 2.3 H₂O per nm²: TiL₄ binds at O–H and loses L as HL", "what_changes": "the ligand L", "here": "OiPr"}], "method": {"slab": "The slab was cut from the bulk crystal, with 3 trilayers, of which the lowest is held. Water was partly split on it, at places that were sought with the learned potential PET-MAD and ranked in r²SCAN+rVV10. Its back has the same ending, which is held too. The cell has r²SCAN+rVV10's own lattice constants. For this record DFT relaxed all but the 54 held atoms of the slab's 144 (Zr₃₆H₂₄O₈₄), in a periodic cell of 11.97 by 12.18 Å at 114° (1.33 nm²) that is 30 Å high.", "dft": "Plane-wave PAW DFT in our DFT code, with a cutoff of 540 eV (around which the plane waves fade out), the Γ point alone, Gaussian smearing of 0.01 eV and a dipole correction. Each gas is one molecule in a box, at the same cutoff. Structures were converged on r²SCAN+rVV10's own forces, to 0.03 eV/Å unless a doubt says otherwise, by our optimiser, in which a learned potential only chooses the next point. Each energy is then a single point with a search for lower electronic states, magnetic ones included. The values in HSE06-D3(BJ), rev-vdW-DF2, RPBE and ωB97M-V are such single points on r²SCAN+rVV10's structures, and not those methods' own minima or saddles. RPBE has no dispersion term, so can put a state that dispersion binds, as it does a large adsorbed molecule, far too high.", "search": "Paths were searched with the potential PET-MAD (PET-MAD-S 1.6, learned from r²SCAN without spin), with D3(BJ) added. From 30 choices of reacting atoms it relaxed 332 poses with the bonds half made, tried to climb from 35 of them to saddles, and drove the bonds from 20 other starts, and found 40 paths, repeats included. The choices were of these sorts: at an OH₂ bonded to one Zr, with that group's own hydrogen; at an OH bonded to one Zr, with that group's own hydrogen; at an OH bonded to two Zr, with that group's own hydrogen; at an OH₂ bonded to one Zr, with the proton of a neighbour, an OH bonded to one Zr; at an OH bonded to two Zr, with the proton of a neighbour, an OH bonded to one Zr; at an OH bonded to one Zr, with the proton of a neighbour, an OH₂ bonded to one Zr; at an OH bonded to one Zr, with the proton of a neighbour, an OH bonded to two Zr; at an OH bonded to one Zr, with that group's own hydrogen, from a start that also touches an OH₂ bonded to one Zr; and 4 more. A second learned potential made 192 further searches for saddles and relaxed 200 poses of the adsorbed gas. 12 of the lowest paths were then tried in DFT. The record gives one that runs downhill from the gas if there is one, and otherwise the lowest, preferring those without side reactions. Each saddle has a negative curvature in DFT, and was followed down on both sides. A lower path, or another reaction altogether, may exist. Any barrier between the gas and the path's start wasn't searched for in DFT.", "zero_point_terms": "They are harmonic, from the vibrations of 14 atoms at and around the reacting bonds, with all the others held. Each is for r²SCAN+rVV10's own states, and needn't suit a method whose value is between others. None is given for a value whose free molecule isn't wholly among those atoms.", "warnings": "The optimiser's points go through the program's interface for dynamics, which can warn of a trajectory's energy whenever the search jumps to an unrelated structure. A real change of electronic state at a given structure shows against its single point, and is then listed as a doubt."}, "known_errors": ["This sort of step missed our check against measurements. Against 4 measured apparent activation energies, of silanes with silica's OH and of water with Al–CH₃, with zero-point terms added, r²SCAN+rVV10 was off by 0.27 eV on average (31% of their mean size), and too low in 2. On the same structures the error was 0.26 eV (30%) in HSE06-D3(BJ), 0.28 eV (33%) in rev-vdW-DF2, 0.48 eV (56%) in RPBE. Of 5 differences over 0.3 eV between those cases, r²SCAN+rVV10 had the right sign in 3, and was off by 0.45 eV (55%) on average. One reference was measured in supercritical CO₂, and one is our slope through two measured rates. No barrier of a metal precursor, or on a nitride, was checked. As a rough test of energies, one molecule's ligand exchanges in r²SCAN+rVV10 released this share of a whole cycle's measured heat, which includes the film's condensation: 72% for Al₂O₃.", "In 97 random steps of this kind, searched with one potential, a second search with twice the tries found a path more than 0.1 eV lower, or one with no barrier, in 16, where barriers averaged 0.9 eV. Three slower ones hadn't ended, and neither search can find a mechanism that wasn't among its routes.", "On our structures, mostly of non-metals, VASP's single points repeated 133 of r²SCAN+rVV10's barriers to 0.008 eV on average (1% of their mean size), and 159 reaction energies to 0.012 eV (1%). A finer k-mesh moved such values by under 0.01 eV on average (under 1%), and by 0.17 eV at most.", "Energies are electronic ones, extrapolated to no smearing, with no zero-point, thermal or entropy terms and no spin–orbit coupling. They hold for this slab and coverage, and the slab's size wasn't varied for this case."], "doubts": ["Some of these results are doubtful; see the notes after them."], "reacting_bonds": {"site_and_mechanism": "at an OH bonded to one Zr, with the proton of a neighbour, an OH bonded to two Zr", "bonds_to_form": ["H128–O149", "Ti145–O132"], "bonds_to_break": ["O126–H128"], "bonds_free_to_break_or_stay": ["Ti145–O149"]}, "outcome": "One saddle was found on the path. The path's largest rise is from the path's start to the products apart.", "values": [{"quantity": "barrier", "definition": "The energy of the saddle less that of the path's start.", "eV": {"r²SCAN+rVV10": 0.48, "HSE06-D3(BJ)": 0.51, "rev-vdW-DF2": 0.41, "RPBE": 0.4, "ωB97M-V": 0.61}, "agreement": "The slab's 4 methods with dispersion span 0.20 eV, or 42% of r²SCAN+rVV10's value.", "zero_point_term_to_add_eV": {"r²SCAN+rVV10": -0.12}}, {"quantity": "saddle's energy from the gas", "definition": "The energy of the saddle less that of the reactants apart. It's negative where the saddle lies below the gas's level.", "eV": {"r²SCAN+rVV10": -2.17, "HSE06-D3(BJ)": -2.21, "rev-vdW-DF2": -1.62, "RPBE": 1.65, "ωB97M-V": -2.14}, "agreement": "The slab's 4 methods with dispersion agree on the sign, and span 0.59 eV, or 27% of r²SCAN+rVV10's value. RPBE, without dispersion, has the opposite sign to r²SCAN+rVV10."}, {"quantity": "reverse barrier", "definition": "The energy of the saddle less that of the path's end.", "eV": {"r²SCAN+rVV10": 0.1, "HSE06-D3(BJ)": 0.13, "rev-vdW-DF2": 0.09, "RPBE": 0.17, "ωB97M-V": 0.18}, "agreement": "The slab's 4 methods with dispersion span 0.09 eV.", "zero_point_term_to_add_eV": {"r²SCAN+rVV10": -0.12}}, {"quantity": "largest rise", "definition": "Each method's own largest rise from one state to a later one, between the reactants and the products, among the states that it calculated. In r²SCAN+rVV10 it's from the path's start to the products apart.", "eV": {"r²SCAN+rVV10": 1.72, "HSE06-D3(BJ)": 1.54, "rev-vdW-DF2": 1.45, "RPBE": 1.65, "ωB97M-V": 1.82}, "agreement": "The slab's 4 methods with dispersion span 0.37 eV, or 22% of r²SCAN+rVV10's value."}, {"quantity": "adsorption energy", "definition": "The energy of the path's start less that of the reactants apart. It's negative where the gas binds, before it reacts. Only places near the reacting sites were searched.", "eV": {"r²SCAN+rVV10": -2.65, "HSE06-D3(BJ)": -2.72, "rev-vdW-DF2": -2.02, "RPBE": 1.25, "ωB97M-V": -2.75}, "agreement": "The slab's 4 methods with dispersion agree on the sign, and span 0.73 eV, or 28% of r²SCAN+rVV10's value. RPBE, without dispersion, has the opposite sign to r²SCAN+rVV10."}, {"quantity": "reaction energy", "definition": "The energy of the products apart less that of the reactants apart. It's negative where the step releases energy. The surface after was relaxed from this path's end, and may not be in its lowest form.", "eV": {"r²SCAN+rVV10": -0.93, "HSE06-D3(BJ)": -1.17, "rev-vdW-DF2": -0.57, "RPBE": 1.33, "ωB97M-V": -0.93}, "agreement": "The slab's 4 methods with dispersion agree on the sign, and span 0.60 eV, or 65% of r²SCAN+rVV10's value. RPBE, without dispersion, has the opposite sign to r²SCAN+rVV10."}, {"quantity": "reaction energy to the lowest product found", "definition": "The same equation's energy, to the lowest product of a separate search over sites and conformers, which a learned potential proposed and DFT relaxed. No path to that product was calculated. This case's series take this value. Its route or site, before it relaxed: at an OH₂ bonded to one Zr, with that group's own hydrogen. In it O135 is bonded to H136, Ti145 and Zr114; Ti145 is bonded to O182, O171, O135, O149, O120 and O126.", "eV": {"r²SCAN+rVV10": -2.24, "HSE06-D3(BJ)": -2.44, "rev-vdW-DF2": -1.8, "RPBE": 0.21, "ωB97M-V": -2.36}, "agreement": "The slab's 4 methods with dispersion agree on the sign, and span 0.64 eV, or 29% of r²SCAN+rVV10's value. RPBE, without dispersion, has the opposite sign to r²SCAN+rVV10."}, {"quantity": "reaction energy before anything leaves", "definition": "The energy of the path's end less that of the reactants apart.", "eV": {"r²SCAN+rVV10": -2.27, "HSE06-D3(BJ)": -2.34, "rev-vdW-DF2": -1.71, "RPBE": 1.48, "ωB97M-V": -2.32}, "agreement": "The slab's 4 methods with dispersion agree on the sign, and span 0.63 eV, or 28% of r²SCAN+rVV10's value. RPBE, without dispersion, has the opposite sign to r²SCAN+rVV10."}, {"quantity": "desorption energy of what leaves", "definition": "The energy of the products apart less that of the path's end. It includes the surface's relaxation afterwards, and no barrier to it was searched for.", "eV": {"r²SCAN+rVV10": 1.34, "HSE06-D3(BJ)": 1.17, "rev-vdW-DF2": 1.14, "RPBE": -0.15, "ωB97M-V": 1.39}, "agreement": "The slab's 4 methods with dispersion agree on the sign, and span 0.25 eV, or 19% of r²SCAN+rVV10's value. RPBE, without dispersion, has the opposite sign to r²SCAN+rVV10."}], "rate_constants": {"about": "log₁₀ of rates in s⁻¹ over one saddle at one site, by harmonic transition-state theory. Each takes its method's energies, and r²SCAN+rVV10's quantum vibrations of the atoms that the zero-point terms cover, with those under 50 cm⁻¹ raised to that. The spread is that of the methods with dispersion. It isn't the whole error, since tunnelling, other paths, anharmonic motion and the other atoms' entropy are left out. None is given where a barrier is too low for the theory, or from a molecule that the method binds by under 3kT. They haven't been checked against measurements, and aren't rates of growth or etching.", "tables": [{"of": "From the path's start over the saddle. The molecule can desorb instead, so this doesn't rank gases by how readily they react. The products lie above this saddle, so the whole step can be far slower.", "rates": [{"celsius": 100, "log10_per_second": {"r²SCAN+rVV10": 7.8, "HSE06-D3(BJ)": 7.4, "rev-vdW-DF2": 8.7, "RPBE": null, "ωB97M-V": 6.0}, "spread_in_decades": 2.7}, {"celsius": 200, "log10_per_second": {"r²SCAN+rVV10": 8.8, "HSE06-D3(BJ)": 8.5, "rev-vdW-DF2": 9.6, "RPBE": null, "ωB97M-V": 7.4}, "spread_in_decades": 2.2}, {"celsius": 300, "log10_per_second": {"r²SCAN+rVV10": 9.5, "HSE06-D3(BJ)": 9.3, "rev-vdW-DF2": 10.2, "RPBE": null, "ωB97M-V": 8.4}, "spread_in_decades": 1.8}, {"celsius": 400, "log10_per_second": {"r²SCAN+rVV10": 10.0, "HSE06-D3(BJ)": 9.8, "rev-vdW-DF2": 10.6, "RPBE": null, "ωB97M-V": 9.1}, "spread_in_decades": 1.5}]}, {"of": "Backwards from the path's end over the saddle. The molecule can desorb instead, so this doesn't rank gases by how readily they react.", "rates": [{"celsius": 100, "log10_per_second": {"r²SCAN+rVV10": null, "HSE06-D3(BJ)": null, "rev-vdW-DF2": null, "RPBE": null, "ωB97M-V": 11.8}}, {"celsius": 200, "log10_per_second": {"r²SCAN+rVV10": null, "HSE06-D3(BJ)": null, "rev-vdW-DF2": null, "RPBE": null, "ωB97M-V": 12.0}}]}]}, "notes": ["The first path began above the adsorbed complex, and had its top at -1.88 eV from the reactants apart in r²SCAN+rVV10. So the potential also drove the step's bonds from that complex, and DFT tried the lowest of those paths. This record gives the second path. The first's last energy is -0.97 eV."], "states": {"about": "All of these are r²SCAN+rVV10's, unless a key names another method. An atom's number is its place in the cell, and a bonded neighbour is any atom within about 1.3 times the sum of the covalent radii, which at a saddle can be a mere contact. Energies count from the surface before the step, with any arriving gas far away. An imaginary wavenumber is from DFT's curvature along a direction that the optimiser's model gave, so its size is a lower limit. Stiff vibrations are the harmonic ones above 1300 cm⁻¹, of the atoms around the reacting bonds alone. A slab's gap and edges are those of the whole thin slab at its k-points, surface states and underside included, so they aren't the material's own. Where a molecule has no bound empty level, its LUMO is a state of its box. The dipole is the whole cell's, and is positive where its positive end is on top.", "in_order": [{"state": "the surface before the step", "is": "a minimum", "lengths_Å": {"O126–H128": 0.97}, "stiff_vibrations_per_cm": [3583, 3823], "bonded_neighbours_Å": {"O126": "H128 0.97, Zr117 2.18, Zr100 2.23", "H128": "O126 0.97", "O132": "H143 0.96, Zr104 2.11"}, "bader_charges_e": {"O126": -1.31, "H128": 0.6, "O132": -1.26}, "gap_eV": {"r²SCAN+rVV10": 4.49, "HSE06-D3(BJ)": 5.59}, "band_edges_from_the_vacuum_eV": {"r²SCAN+rVV10": {"highest_filled": -6.65, "lowest_empty": -2.16}, "HSE06-D3(BJ)": {"highest_filled": -7.36, "lowest_empty": -1.77}}, "dipole_e_Å": 0.0}, {"state": "the arriving gas", "is": "a molecule of TiC₁₂H₂₈O₄", "lengths_Å": {"Ti145–O149": 1.8}, "stiff_vibrations_per_cm": [1303, 1345, 2964], "bonded_neighbours_Å": {"Ti145": "O149 1.80, O160 1.80, O171 1.81, O182 1.81", "O149": "C147 1.41, Ti145 1.80"}, "bader_charges_e": {"Ti145": 2.26, "O149": -1.18}, "homo_lumo_gap_eV": {"r²SCAN+rVV10": 4.69, "HSE06-D3(BJ)": 5.96}}, {"state": "the path's start", "is": "a minimum", "energy_eV": -2.65, "lengths_Å": {"H128–O149": 2.03, "Ti145–O132": 2.11, "O126–H128": 0.98, "Ti145–O149": 1.91}, "stiff_vibrations_per_cm": [1307, 1358, 3001, 3521, 3734], "bonded_neighbours_Å": {"O126": "H128 0.98, Zr117 2.21, Zr100 2.21", "H128": "O126 0.98", "O132": "H143 0.97, Ti145 2.11, Zr104 2.25", "Ti145": "O171 1.80, O149 1.91, O160 1.91, O182 2.04, O132 2.11, O119 2.12", "O149": "C147 1.43, Ti145 1.91"}, "bader_charges_e": {"O126": -1.31, "H128": 0.61, "O132": -1.26, "Ti145": 2.35, "O149": -1.15, "sum over the atoms from the gas": -0.03}, "gap_eV": {"r²SCAN+rVV10": 3.87, "HSE06-D3(BJ)": 5.16}, "dipole_e_Å": 0.45, "other_bonds_since_the_reactants": "Zr116–O182 and O119–Ti145 formed"}, {"state": "the saddle", "is": "a saddle", "energy_eV": -2.17, "lengths_Å": {"H128–O149": 1.18, "Ti145–O132": 2.07, "O126–H128": 1.31, "Ti145–O149": 2.15}, "angles_deg": {"O126–H128–O149": 172, "Ti145–O149–H128": 143, "O149–Ti145–O132": 83}, "imaginary_wavenumber_per_cm": 835, "stiff_vibrations_per_cm": [1306, 1381, 1592, 3065, 3744], "bonded_neighbours_Å": {"O126": "Zr100 2.10, Zr117 2.12", "H128": "O149 1.18", "O132": "H143 0.97, Ti145 2.07, Zr104 2.25", "Ti145": "O171 1.81, O160 1.89, O182 1.98, O119 2.01, O132 2.07, O149 2.15", "O149": "H128 1.18, C147 1.45, Ti145 2.15"}, "bader_charges_e": {"O126": -1.31, "H128": 0.62, "O132": -1.26, "Ti145": 2.35, "O149": -1.19}, "gap_eV": {"r²SCAN+rVV10": 3.51, "HSE06-D3(BJ)": 4.73}, "dipole_e_Å": 0.63, "other_bonds_since_the_reactants": "Zr116–O182 and O119–Ti145 formed"}, {"state": "the path's end", "is": "a minimum", "energy_eV": -2.27, "lengths_Å": {"H128–O149": 1.0, "Ti145–O132": 2.08, "O126–H128": 1.82, "Ti145–O149": 2.22}, "stiff_vibrations_per_cm": [1306, 1314, 1497, 3077, 3102, 3748], "bonded_neighbours_Å": {"O126": "Zr100 2.05, Zr117 2.07", "H128": "O149 1.00", "O132": "H143 0.97, Ti145 2.08, Zr104 2.27", "Ti145": "O171 1.81, O160 1.89, O182 1.92, O119 1.99, O132 2.08, O149 2.22", "O149": "H128 1.00, C147 1.46, Ti145 2.22"}, "bader_charges_e": {"O126": -1.3, "H128": 0.63, "O132": -1.26, "Ti145": 2.35, "O149": -1.2}, "gap_eV": {"r²SCAN+rVV10": 3.35, "HSE06-D3(BJ)": 4.57}, "dipole_e_Å": 0.73, "other_bonds_since_the_reactants": "Zr116–O182 and O119–Ti145 formed"}, {"state": "the surface after the step", "is": "a minimum", "lengths_Å": {"Ti145–O132": 2.12}, "stiff_vibrations_per_cm": [3776], "bonded_neighbours_Å": {"O126": "Zr100 2.01, Zr117 2.03", "O132": "H143 0.96, Ti145 2.12, Zr104 2.24", "Ti145": "O171 1.79, O119 1.84, O182 1.89, O160 1.90, O132 2.12"}, "bader_charges_e": {"O126": -1.27, "O132": -1.27, "Ti145": 2.29}, "gap_eV": {"r²SCAN+rVV10": 3.42, "HSE06-D3(BJ)": 4.65}, "band_edges_from_the_vacuum_eV": {"r²SCAN+rVV10": {"highest_filled": -5.88, "lowest_empty": -2.46}, "HSE06-D3(BJ)": {"highest_filled": -6.6, "lowest_empty": -1.95}}, "dipole_e_Å": 0.54, "other_bonds_since_the_reactants": "Zr116–O182 and O119–Ti145 formed, and Zr116–O119 parted"}, {"state": "the leaving gas", "is": "a molecule of C₃H₈O", "lengths_Å": {"H128–O149": 0.96}, "stiff_vibrations_per_cm": [1340, 1391, 2951, 3808], "bonded_neighbours_Å": {"H128": "O149 0.96", "O149": "H128 0.96, C147 1.43"}, "bader_charges_e": {"H128": 0.55, "O149": -1.11}, "homo_lumo_gap_eV": {"r²SCAN+rVV10": 6.3, "HSE06-D3(BJ)": 6.89}}]}, "structures": {"about": "Positions in Å of the reacting groups and the atoms that hold them, with the vacuum along +z. The slab is periodic in its plane, so two bonded atoms may be printed a cell apart. The minima and saddles are r²SCAN+rVV10's.", "the path's start": "Zr100 2.18 9.17 14.54; Zr104 2.70 13.18 14.89; Zr116 5.75 14.80 15.35; Zr117 -0.59 11.03 15.14; O119 4.67 12.68 15.86; O126 1.04 10.03 16.23; H128 1.66 10.59 16.73; O132 2.69 14.00 16.99; H143 2.96 14.92 17.06; Ti145 4.28 12.98 17.92; C146 3.05 9.22 18.81; C147 2.79 10.71 18.97; C148 1.33 11.00 19.30; O149 3.18 11.42 17.78; H150 2.82 8.71 19.75; H151 2.44 8.79 18.02; H152 4.10 9.05 18.56; H153 3.40 11.08 19.80; H154 1.12 12.07 19.24; H155 1.09 10.66 20.31; H156 0.65 10.48 18.61; C157 6.25 10.83 20.42; C158 6.75 12.03 19.63; C159 8.20 11.85 19.20; O160 5.96 12.25 18.47; H161 5.22 10.98 20.74; H162 6.87 10.68 21.31; H163 6.29 9.92 19.82; H164 6.67 12.92 20.27; H165 8.30 10.98 18.55; H166 8.85 11.70 20.07; H167 8.57 12.73 18.66; C168 3.92 14.18 21.85; C169 3.01 13.66 20.75; C170 1.80 14.56 20.53; O171 3.74 13.49 19.56; H172 3.38 14.23 22.80; H173 4.78 13.52 21.98; H174 4.28 15.18 21.61; H175 2.64 12.66 21.05; H176 1.19 14.59 21.43; H177 1.19 14.20 19.71; H178 2.12 15.58 20.29; C179 4.53 16.66 18.75; C180 5.69 15.84 18.21; C181 6.63 15.39 19.32; O182 5.21 14.73 17.43; H183 3.95 16.06 19.45; H184 3.89 17.00 17.94; H185 4.92 17.54 19.27; H186 6.27 16.46 17.53; H187 6.09 14.81 20.07; H188 7.06 16.27 19.80; H189 7.44 14.78 18.91", "the saddle": "Zr100 2.13 9.22 14.60; Zr104 2.67 13.19 14.84; Zr116 5.76 14.80 15.35; Zr117 -0.53 11.01 15.20; O119 4.60 12.61 15.92; O126 1.15 10.16 16.19; H128 2.03 10.83 16.90; O132 2.63 14.01 16.93; H143 2.88 14.94 17.02; Ti145 4.16 12.97 17.86; C146 2.89 9.16 18.77; C147 2.51 10.63 18.88; C148 1.05 10.83 19.27; O149 2.80 11.32 17.64; H150 2.75 8.67 19.74; H151 2.27 8.65 18.04; H152 3.93 9.06 18.47; H153 3.14 11.09 19.64; H154 0.78 11.88 19.23; H155 0.87 10.46 20.28; H156 0.40 10.28 18.59; C157 5.88 10.68 20.52; C158 6.40 11.91 19.78; C159 7.88 11.77 19.45; O160 5.67 12.11 18.58; H161 4.83 10.80 20.79; H162 6.45 10.53 21.44; H163 5.98 9.79 19.90; H164 6.24 12.79 20.42; H165 8.05 10.89 18.82; H166 8.46 11.66 20.36; H167 8.25 12.65 18.92; C168 3.63 14.11 21.78; C169 2.75 13.59 20.65; C170 1.55 14.49 20.41; O171 3.51 13.42 19.48; H172 3.06 14.16 22.71; H173 4.49 13.45 21.93; H174 4.00 15.11 21.55; H175 2.38 12.59 20.94; H176 0.93 14.55 21.31; H177 0.93 14.10 19.60; H178 1.86 15.50 20.14; C179 4.42 16.57 18.76; C180 5.60 15.75 18.26; C181 6.51 15.31 19.39; O182 5.16 14.63 17.46; H183 3.81 15.97 19.44; H184 3.81 16.91 17.92; H185 4.79 17.45 19.29; H186 6.19 16.37 17.59; H187 5.95 14.74 20.14; H188 6.93 16.19 19.88; H189 7.33 14.70 19.01", "the path's end": "Zr100 2.11 9.23 14.63; Zr104 2.68 13.20 14.85; Zr116 5.78 14.82 15.33; Zr117 -0.52 11.00 15.20; O119 4.62 12.64 15.95; O126 1.04 10.06 16.17; H128 2.33 10.96 17.09; O132 2.67 14.00 16.97; H143 2.84 14.95 17.05; Ti145 4.30 13.08 17.86; C146 3.00 9.12 18.85; C147 2.63 10.58 19.01; C148 1.17 10.78 19.36; O149 2.95 11.31 17.79; H150 2.84 8.59 19.79; H151 2.38 8.65 18.08; H152 4.04 9.02 18.55; H153 3.26 11.04 19.76; H154 0.91 11.84 19.37; H155 0.96 10.37 20.35; H156 0.53 10.27 18.63; C157 6.09 10.81 20.47; C158 6.62 12.01 19.69; C159 8.08 11.83 19.30; O160 5.85 12.22 18.51; H161 5.06 10.98 20.78; H162 6.70 10.66 21.37; H163 6.13 9.91 19.86; H164 6.52 12.90 20.32; H165 8.20 10.95 18.67; H166 8.70 11.69 20.19; H167 8.46 12.70 18.76; C168 3.76 14.15 21.81; C169 2.89 13.61 20.68; C170 1.68 14.48 20.42; O171 3.67 13.46 19.52; H172 3.19 14.18 22.74; H173 4.63 13.51 21.96; H174 4.11 15.16 21.58; H175 2.54 12.61 20.97; H176 1.06 14.54 21.32; H177 1.07 14.09 19.61; H178 1.98 15.50 20.15; C179 4.50 16.66 18.77; C180 5.67 15.86 18.26; C181 6.61 15.42 19.37; O182 5.21 14.73 17.48; H183 3.91 16.07 19.47; H184 3.87 16.99 17.95; H185 4.87 17.55 19.29; H186 6.24 16.47 17.56; H187 6.07 14.86 20.13; H188 7.05 16.30 19.83; H189 7.42 14.80 18.97"}, "notes_on_the_results": {"doubts": ["This path's product lies 1.3 eV above the lowest that was found in r²SCAN+rVV10, so the rise to it is this path's alone, and the step's may be far lower."]}, "run_times": ["search for the step's paths with the learned potential PET-MAD and D3(BJ) (189 atoms): 12,659 s on 16 vCPUs (AMD EPYC).", "first guesses at the step's saddles with the learned potential PET-MAD and D3(BJ) (189 atoms): 745 s on 16 vCPUs (Intel Xeon).", "searches for saddles and their ends with a learned potential, and not DFT, 3 runs (189 atoms): 33 to 446 s each on one shared H100.", "turning groups about their bonds, with no energies: 4 s on 4 vCPUs (Intel Xeon).", "relaxations with a learned potential, and not DFT, 2 runs (177 to 189 atoms): 61 to 81 s each on one shared H100.", "checks of the proposed structures with the learned potential PET-MAD and D3(BJ), 2 runs (189 atoms): 143 to 808 s each on 8 vCPUs (Intel Xeon).", "r²SCAN+rVV10 relaxation in our DFT code, with the learned potential PET-MAD choosing the steps, 11 runs (144 to 189 atoms): 65 to 866 s each on 16 vCPUs (AMD EPYC, AMD EPYC 9755, Intel Xeon).", "r²SCAN+rVV10 single point in our DFT code, with a search for lower electronic states, 17 runs (144 to 189 atoms): 113 to 280 s each on 16 vCPUs (AMD EPYC, AMD EPYC 9755, Intel Xeon, Intel Xeon Platinum 8488C).", "r²SCAN+rVV10 relaxation of a molecule in our DFT code, with the learned potential PET-MAD choosing the steps (45 atoms): 53 s on 16 vCPUs (AMD EPYC).", "r²SCAN+rVV10 single point of a molecule in our DFT code, with a search for lower electronic states (45 atoms): 74 s on 16 vCPUs (AMD EPYC).", "r²SCAN+rVV10 search for saddles and their ends in our DFT code, with the learned potential PET-MAD choosing the steps, 2 runs (189 atoms): 980 to 2,088 s each on 16 vCPUs (AMD EPYC, AMD EPYC 9755).", "search for the lowest product with the learned potential PET-MAD and D3(BJ) (189 atoms): 1,074 s on 16 vCPUs (AMD EPYC).", "relaxations with the learned potential PET-MAD and D3(BJ) (177 atoms): 238 s on 16 vCPUs (Intel Xeon).", "r²SCAN+rVV10 relaxation of a molecule in our DFT code, with the learned potential PET-MAD choosing the steps, 3 runs (12 atoms): 26 to 44 s each on 8 vCPUs (AMD EPYC, AMD EPYC 9755, Intel Xeon).", "r²SCAN+rVV10 single point of a molecule in our DFT code, with a search for lower electronic states, 3 runs (12 atoms): 38 to 132 s each on 8 vCPUs (AMD EPYC, AMD EPYC 9755, Intel Xeon).", "rev-vdW-DF2 single point in our DFT code, with a search for lower electronic states, 2 runs (144 to 177 atoms): 120 to 138 s each on 16 vCPUs (Intel Xeon).", "RPBE single point in our DFT code, with a search for lower electronic states, 2 runs (144 to 177 atoms): 139 to 144 s each on 16 vCPUs (Intel Xeon).", "HSE06-D3(BJ) single point in our DFT code, with a search for lower electronic states, 2 runs (144 to 177 atoms): 19 to 22 s each on one H100.", "ωB97M-V single point in our DFT code, with a search for lower electronic states (177 atoms): 3,227 s on 16 vCPUs (AMD EPYC 9755).", "rev-vdW-DF2 single point of a molecule in our DFT code, with a search for lower electronic states (45 atoms): 37 s on 16 vCPUs (AMD EPYC).", "RPBE single point of a molecule in our DFT code, with a search for lower electronic states (45 atoms): 30 s on 16 vCPUs (AMD EPYC).", "HSE06-D3(BJ) single point of a molecule in our DFT code, with a search for lower electronic states (45 atoms): 26 s on one H200.", "ωB97M-V single point of a molecule in our DFT code, with a search for lower electronic states (45 atoms): 27 s on one H200.", "rev-vdW-DF2 single point of a molecule in our DFT code, with a search for lower electronic states, 2 runs (12 atoms): 25 to 29 s each on 8 vCPUs (AMD EPYC 9755).", "RPBE single point of a molecule in our DFT code, with a search for lower electronic states, 2 runs (12 atoms): 13 to 17 s each on 8 vCPUs (AMD EPYC 9755, Intel Xeon).", "HSE06-D3(BJ) single point of a molecule in our DFT code, with a search for lower electronic states, 2 runs (12 atoms): 33 to 37 s each on 8 vCPUs (AMD EPYC 9755, Intel Xeon).", "ωB97M-V single point of a molecule in our DFT code, with a search for lower electronic states, 2 runs (12 atoms): 91 to 107 s each on 8 vCPUs (AMD EPYC 9755, Intel Xeon).", "ωB97M-V single point in our DFT code, with a search for lower electronic states (144 atoms): 51 s on one H100.", "rev-vdW-DF2 single points on 4 structures in our DFT code, with a search for lower electronic states, 2 runs (189 atoms): 501 to 1,326 s each on 16 vCPUs (AMD EPYC 9755, Intel Xeon).", "RPBE single points on 4 structures in our DFT code, with a search for lower electronic states, 2 runs (189 atoms): 207 to 411 s each on 16 vCPUs (AMD EPYC, AMD EPYC 9755).", "HSE06-D3(BJ) single points on 4 structures in our DFT code, with a search for lower electronic states, 2 runs (189 atoms): 80 to 90 s each on one H100.", "ωB97M-V single points on 4 structures in our DFT code, with a search for lower electronic states (189 atoms): 12,761 s on 16 vCPUs (Intel Xeon).", "r²SCAN+rVV10 force constants by finite differences in our DFT code, 12 runs (45 to 189 atoms): 196 to 1,932 s each on 16 vCPUs (AMD EPYC, AMD EPYC 9755, Intel Xeon, Intel Xeon 6975P-C).", "r²SCAN+rVV10 force constants by finite differences in our DFT code, 2 runs (12 atoms): 131 to 185 s each on 8 vCPUs (AMD EPYC 9755, Intel Xeon).", "search for paths from the adsorbed complex with the learned potential PET-MAD and D3(BJ) (189 atoms): 4,867 s on 8 vCPUs (AMD EPYC).", "r²SCAN+rVV10 search for a saddle in our DFT code, with the learned potential PET-MAD choosing the steps, 2 runs (189 atoms): 278 to 286 s each on 16 vCPUs (AMD EPYC 9755).", "ωB97M-V single points on 4 structures in our DFT code, with a search for lower electronic states (189 atoms): 193 s on one H100."]}